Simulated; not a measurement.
{"formula": "Ca3Mg2V3O12", "space_group": "I4_1/acd", "property": "relaxed structure and formation energy", "method": {"name": "r²SCAN+U (U = 1 eV on V)", "program": "dft", "known_error": "On oxides and halides with a U in our tests, it missed measured formation enthalpies by 0.03 eV per atom and volumes by 1% on average. Its competing phases and elements may have used any of our builds. Put on one zero, their energies agreed within 0.13 meV per atom in nine of ten, but about one magnetic run in fifty ended in another state."}, "notes": ["A learned potential took the relaxation's first steps, and DFT finished it. No distortion of lower symmetry was looked for, except any that an order of spins or orbitals brings, so the crystal may be unstable against one.", "The hull is built from a list of measured and predicted phases of these elements, in the same method. Most of those were relaxed by a learned potential and then loosely by DFT, which in a few left the potential's cell as it was.", "The energies of the metals with a U, and of O₂, F₂ and Cl₂, each have a shift that is fitted to measured formation enthalpies.", "A label such as Ca1 counts that element's sites, in the structure's order.", "The formation energy is relative to fcc Ca, hcp Mg, V's fitted energy and O₂'s fitted energy.", "In our tests on six oxides and oxyhalides of Ti or V with one d electron, the gap in r²SCAN with a U was 0.1 to 0.7 eV too narrow in three, but about 0.8 too wide in the three whose measured gaps are only 0.1 to 0.2 eV.", "r²SCAN+U can choose the wrong magnetic order, or give one to a crystal that really has none.", "A U can give moments to a compound with one d electron that really has none, as it does the metal SrVO₃, and VO₂, whose ions really pair.", "With a U, an order of the d orbitals can distort a crystal far more than it really does."], "caution": "Some of these results are doubtful; see the notes after them.", "structure": {"origin_choice": 2, "cell": {"a": 12.381, "c": 12.514}, "sites": [["Ca", "8b", 0, 0.25, 0.125], ["Ca", "16e", 0.1226, 0, 0.25], ["Mg", "16c", 0, 0, 0], ["V", "8a", 0, 0.25, 0.375], ["V", "16e", 0.3733, 0, 0.25], ["O", "32g", 0.0404, 0.0503, 0.6556], ["O", "32g", 0.0543, 0.1544, 0.9698], ["O", "32g", 0.1559, 0.0364, 0.4471]], "relaxed_in": "r²SCAN+U (U = 1 eV on V)", "before_relaxation": {"source": "a guess, made by putting other elements into another crystal's structure, and relaxing or resizing it with learned potentials", "space_group": "Ia-3d", "cell": {"a": 12.507}, "sites": [["Ca", "24c", 0.125, 0, 0.25], ["Mg", "16a", 0, 0, 0], ["V", "24d", 0.375, 0, 0.25], ["O", "96h", 0.0355, 0.0498, 0.6551]]}}, "values": {"formation_energy_eV_per_atom": -2.99, "energy_above_hull_meV_per_atom": 0, "band_gap_eV": 0.6, "gap_is_direct": true, "least_direct_gap_eV": 0.6, "density_g_per_cm3": 3.56, "volume_Å3_per_atom": 11.99, "magnetic_order": "ferromagnetic", "kind_of_order_is_decided_in_this_method": true, "net_moment_μB_per_formula_unit": 1.0, "dimensions_of_bonding": 3, "is_polar": false, "nearest_neighbours_Å": {"V–O": 1.71, "Mg–O": 2.06, "Ca–O": 2.37}, "neighbours": {"Ca1 and Ca2": "8 O at 2.37 to 2.55 Å", "Mg": "6 O (2 at 2.06, 2 at 2.09 and 2 at 2.10 Å) [MgO₆ octahedron]", "V1": "4 O at 1.81 Å [VO₄ tetrahedron, angles 98 to 116°]", "V2": "4 O (2 at 1.71 and 2 at 1.72 Å) [VO₄ tetrahedron, angles 103 to 114°]", "O1, O2 and O3": "1 V at 1.71 to 1.81 Å, 1 Mg at 2.06 to 2.10 Å and 2 Ca at 2.37 to 2.55 Å"}, "shortest_distances_of_other_pairs_Å": {"Ca–V": 3.09, "Mg–V": 3.45, "Ca–Mg": 3.47, "Ca–Ca": 3.79, "V–V": 3.8}, "lowest_mixture_of_other_formulas": [{"formula": "Ca2V2O7", "space_group": "P-1", "share_of_atoms": 0.55, "formation_energy_eV_per_atom": -2.925, "structure_is_from": "the Materials Project"}, {"formula": "CaVO3", "space_group": "P2_1/c", "share_of_atoms": 0.25, "formation_energy_eV_per_atom": -2.946, "structure_is_from": "the Materials Project"}, {"formula": "MgO", "space_group": "Fm-3m", "share_of_atoms": 0.2, "formation_energy_eV_per_atom": -3.047, "structure_is_from": "the Materials Project"}], "energy_above_that_mixture_meV_per_atom": -35}, "notes_on_the_results": {"notes": ["The crystal's relaxation began in space group Ia-3d with 80 atoms in the primitive cell, and didn't keep that symmetry.", "Through its 8 O, each Ca shares edges with 4 Ca, 4 Mg and 2 V, and corners with 4 V. Through its 6 O, Mg shares edges with 6 Ca, and corners with 6 V. Through its 4 O, each V shares edges with 2 Ca, and corners with 4 Ca and 4 Mg.", "No other structure of this formula was found to lie lower.", "Occupations of the d shells' natural orbitals, out of 1 for each spin, with U = 1 eV on V: V2, 0.36, 0.35, 0.34, 0.30, 0.28 in both spins; V1, majority 0.98, 0.31 × 2, 0.26, 0.24 and minority 0.28 × 2, 0.23, 0.21, 0.14.", "The electrons with a U may settle in several states, and this is the lowest that a search found in this cell. The orbitals with a U have less symmetry than the starting structure, and the atoms were free to follow.", "The band gap is direct, at Γ. Both edges of the gap belong to the majority spin."]}, "run_times": {"relaxation_and_ground_state": ["The learned potential PET-OMat, first guess at the structure, which DFT may not use (80 atoms): 14 s on 4 vCPUs (AMD EPYC).", "r²SCAN+U single point, 27 runs (80 atoms, spin-polarised): from 27 s to 17 min (both of those: 3×3×3 k-mesh, light settings) on 16 vCPUs, summing to 1.8 h.", "r²SCAN+U single point, 5 runs (spin-polarised, light settings): from 8.1 min (160 atoms, 16 k-points) to 38 min (80 atoms, 3×3×3 k-mesh) on 32 vCPUs, summing to 92 min.", "r²SCAN+U search for the lowest filling of the orbitals, 3 runs (80 atoms, spin-polarised, light settings): from 57 s to 12 min (both of those: 4 k-points) on 16 vCPUs (Intel Xeon), summing to 20 min.", "r²SCAN+U relaxation, 4 runs (80 atoms, spin-polarised): from 7.4 min (4×4×4 k-mesh, 4 steps) to 3.0 h (45 k-points, 20 steps) on 16 vCPUs (Intel Xeon), summing to 3.8 h.", "r²SCAN+U single point, 18 runs: from 10 s (80 atoms, 3×3×3 k-mesh, light settings) to 6.0 min (80 atoms, 45 k-points, spin-polarised) on 16 vCPUs, summing to 32 min.", "r²SCAN+U single point, with its SCF unconverged, 4 runs (80 atoms, 3×3×3 k-mesh, spin-polarised, light settings): 7.3 to 21 min each on 16 vCPUs, summing to 44 min.", "r²SCAN+U relaxation, 7 runs (80 atoms): from 48 s (45 k-points, 2 steps) to 9.9 min (4×4×4 k-mesh, spin-polarised, 17 steps) on 16 vCPUs, summing to 32 min.", "r²SCAN+U single point with band energies, 2 runs (80 atoms, 45 k-points, spin-polarised): 3.0 min (bands at 18 k-points) and 7.9 min (bands at 50 k-points) on 16 vCPUs (Intel Xeon).", "Together these used 176 vCPU-hours."]}}